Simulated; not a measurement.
{"formula": "LiNbSeS", "space_group": "P-3m1", "property": "spin–orbit splittings at the band edges", "method": {"name": "r²SCAN with spin–orbit coupling", "program": "dft", "known_error": "In our tests on 11 semiconductors with no atom heavier than tellurium, r²SCAN's split-off energies were typically 5% under the measured ones (in Carrier and Wei, arXiv:cond-mat/0403409), while its gaps are usually too narrow, and its spin splittings have had only one test against measurement (Sakano et al., arXiv:1205.3005)."}, "notes": ["The bands, and so the gap, were made self-consistent with spin–orbit coupling, with no atom moved.", "The crystal has an inversion, which with time reversal keeps every level twofold, so no band's spins are split.", "Coordinates of k are in the reciprocal axes of the conventional cell."], "values": {"r²SCAN_gap_without_the_coupling_eV": 0.72, "r²SCAN_gap_with_the_coupling_eV": 0.72, "valence_top_at": "Γ", "conduction_bottom_at": "near k = (0.18, 0.18, 0)", "valence_spin_splitting_meV": 0, "valence_spin_splitting_coefficient_α_eV_Å": 0, "conduction_spin_splitting_meV": 0, "conduction_spin_splitting_coefficient_α_eV_Å": 0}, "structure": {"cell": {"a": 3.444, "c": 13.25}, "sites": [["Li", "1a", 0, 0, 0], ["Li", "1b", 0, 0, 0.5], ["Nb", "2c", 0, 0, 0.2397], ["Se", "2d", "1/3", "2/3", 0.3674], ["S", "2d", "1/3", "2/3", 0.1235]], "relaxed_in": "r²SCAN", "starting_structure": "a calculated one from the Open Quantum Materials Database"}, "ground_state": {"method": "r²SCAN", "program": "dft", "energy_above_hull_meV_per_atom": 10, "magnetic_order": "none"}, "notes_on_the_results": {"notes": ["Without the coupling, neither edge is a threefold level that lies clear of the other bands, so no split-off energy is given.", "The remaining notes are on the crystal's structure and ground state.", "At its size, the gap in r²SCAN is typically 20 to 40% too narrow, by our tests, and can be under half the real one."]}, "run_times": {"this_property": ["r²SCAN+SOC single point with band energies (8 atoms, 144 k-points, with a search for the band edges over many further k-points): 10 s on 16 vCPUs (Intel Xeon)."]}}